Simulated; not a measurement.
{"formula": "CuPtAsO6", "space_group": "C2/c", "property": "orbital make-up of the electronic states", "method": {"name": "r²SCAN+U (U = 3 eV on Cu), with Löwdin's projections of the states", "program": "our DFT code", "known_error": "In our tests on eleven compounds of Cr to Ni, VASP's U, which acts on other orbitals than our DFT code's, gave the d states 1 to 9 points more of the valence edge, in one made the lowest empty state another band's, and moved the d states' centre up by up to 0.4 eV and the anion's p down by up to 0.6 in the five where those were compared, while another choice of orbitals often changes a share by 10 to 60% of itself."}, "notes": ["Our DFT code projects the states on free atoms' orbitals, made orthogonal by Löwdin's method, and our own script averages over energy, so counts and shares are approximate.", "A shell's centre is the mean energy of the middle 80% of its filled states, over all its element's atoms, and its marks are the means around their 10% and 90% points. Its count includes its share of the bonds, so a formally empty shell has one too.", "What a shell has below the lowest energy that is counted, as in the 2s bands of N, O and F, is left out, so its count can be short.", "Energies are from the Fermi level, and states are counted down to −12 eV, or −17 for As 4s. A shell may have gaps between its marks, so its centre is a mean and needn't be a level. Weight in a distant band can pull a mark far out, and the centre too.", "The U lowers the filled states of the shell that it acts on and raises the empty ones, so these figures depend on its size.", "Densities of states are of both spins, and are converged to about 5%, except beside narrow peaks and in dips. Those at the Fermi level are averaged over about 0.1 eV, so beside a steep edge they take in its tail.", "The rest of the states lies in shells that aren't named, such as most elements' outer s, or in no orbital, as between the atoms. Most metals' empty p shells aren't projected on, so their neighbours' counts and shares take in part of that weight.", "These states are calculated without spin–orbit coupling, which would split Pt 5d.", "The remaining notes are on the crystal's structure and ground state.", "A non-collinear magnetic order, of which none was calculated, may be lower.", "r²SCAN+U can choose the wrong magnetic order, or give one to a crystal that really has none.", "With a U, an order of the d orbitals can distort a crystal far more than it really does."], "caution": "The crystal's structure or ground state is in some doubt; see the notes after the results.", "structure": {"cell": {"a": 4.908, "b": 8.781, "c": 8.705, "beta": 92.13}, "sites": [["Cu", "4a", 0, 0, 0], ["Pt", "4e", 0, 0.3133, 0.25], ["As", "4e", 0, 0.6425, 0.25], ["O", "8f", 0.1535, 0.4907, 0.3674], ["O", "8f", 0.1657, 0.2045, 0.8635], ["O", "8f", 0.1934, 0.1519, 0.3685]], "relaxed_in": "r²SCAN+U (U = 3 eV on Cu)", "starting_structure": "a calculated one from the Alexandria database"}, "values": {"filled_shells": {"Cu 3d": {"electrons_per_atom": 9.1, "centre_eV": -3.88, "lower_mark_eV": -5.9, "upper_mark_eV": -1.9}, "Pt 5d": {"electrons_per_atom": 7.4, "centre_eV": -4.29, "lower_mark_eV": -7.4, "upper_mark_eV": -0.6}, "As 4s": {"electrons_per_atom": 0.7, "centre_eV": -9.82, "lower_mark_eV": -10.5, "upper_mark_eV": -4.5}, "As 4p": {"electrons_per_atom": 1.1, "centre_eV": -6.27, "lower_mark_eV": -7.7, "upper_mark_eV": -2.9}, "O 2p": {"electrons_per_atom": 4.9, "centre_eV": -3.72, "lower_mark_eV": -7.3, "upper_mark_eV": -0.9}}, "states_at_the_fermi_level_per_eV_per_atom": 0.29, "mean_states_per_eV_per_atom_in_ranges_from_the_fermi_level": {"−1.5 to 0 eV": 0.58, "−0.3 to 0 eV": 0.45, "0 to 0.3 eV": 0.27, "0 to 1.5 eV": 0.11}, "shares_at_the_fermi_level_percent": {"O 2p": 67, "Pt 5d": 26, "Cu 3d": 4, "As 4p": 1, "the rest": 2}, "states_at_the_fermi_level_per_eV_per_atom_of_its_element": {"Cu 3d": 0.12, "Pt 5d": 0.67, "As 4s": 0.009, "As 4p": 0.017, "O 2p": 0.29}}, "ground_state": {"method": "r²SCAN+U", "program": "our DFT code", "energy_above_hull_meV_per_atom": 72, "magnetic_order": "ferromagnetic"}, "notes_on_the_results": {"notes": ["Within 1.5 eV of the Fermi level the density of states, per eV and atom and averaged over about 0.1 eV, is highest (0.79) at −1.20 eV. Unaveraged, it is under 0.002, as in a gap or a very light band, from about +0.73 to +1.03 eV.", "The remaining notes are on the crystal's structure and ground state.", "The crystal's relaxation began in space group P-31c with 18 atoms in the primitive cell, and didn't keep that symmetry.", "The electrons with a U may settle in several states, and this is the lowest that a search found in this cell.", "The crystal comes out as a metal with its U, which suits insulators: a U favours moments, and an order of charges or orbitals that would open a gap can be missed.", "Spin–orbit coupling takes the ground state's density of states at the Fermi level from 0.29 to 0.38 per eV per atom."]}, "run_times": {"this_property": ["Our DFT code, r²SCAN+U single point with density of states (18 atoms, 256 k-points, 1,800-point k-mesh for the density of states, spin-polarised): 2.1 min on 16 vCPUs (AMD EPYC)."]}}